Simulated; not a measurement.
{"formula": "CuMg6ZnO8", "space_group": "P4/mmm", "property": "orbital make-up of the electronic states", "method": {"name": "r²SCAN+U (U = 3 eV on Cu), with Löwdin's projections of the states", "program": "our DFT code", "known_error": "In our tests on eleven compounds of Cr to Ni, VASP's U, which acts on other orbitals than our DFT code's, gave the d states 1 to 9 points more of the valence edge, in one made the lowest empty state another band's, and moved the d states' centre up by up to 0.4 eV and the anion's p down by up to 0.6 in the five where those were compared, while another choice of orbitals often changes a share by 10 to 60% of itself."}, "notes": ["Our DFT code projects the states on free atoms' orbitals, made orthogonal by Löwdin's method, and our own script averages over energy, so counts and shares are approximate.", "A shell's centre is the mean energy of the middle 80% of its filled states, over all its element's atoms, and its marks are the means around their 10% and 90% points. Its count includes its share of the bonds, so a formally empty shell has one too.", "What a shell has below the lowest energy that is counted, as in the 2s bands of N, O and F, is left out, so its count can be short.", "In our tests against measurement (in arXiv:1505.05245 and arXiv:2007.11150), r²SCAN put the d states of Zn and Cd 1.6 to 3.2 eV too high.", "Energies are from the Fermi level, and states are counted down to −12 eV, or −17 for Zn 3d. A shell may have gaps between its marks, so its centre is a mean and needn't be a level. Weight in a distant band can pull a mark far out, and the centre too.", "The U lowers the filled states of the shell that it acts on and raises the empty ones, so these figures depend on its size.", "Densities of states are of both spins, and are converged to about 5%, except beside narrow peaks and in dips. Those at the Fermi level are averaged over about 0.1 eV, so beside a steep edge they take in its tail.", "The rest of the states lies in shells that aren't named, such as most elements' outer s, or in no orbital, as between the atoms. Most metals' empty p shells aren't projected on, so their neighbours' counts and shares take in part of that weight.", "The remaining notes are on the crystal's structure and ground state.", "r²SCAN+U can choose the wrong magnetic order, or give one to a crystal that really has none."], "caution": "The crystal's structure or ground state is in some doubt; see the notes after the results.", "structure": {"cell": {"a": 4.235, "c": 8.349}, "sites": [["Cu", "1a", 0, 0, 0], ["Mg", "1c", 0.5, 0.5, 0], ["Mg", "1d", 0.5, 0.5, 0.5], ["Mg", "4i", 0, 0.5, 0.247], ["Zn", "1b", 0, 0, 0.5], ["O", "2e", 0, 0.5, 0.5], ["O", "2f", 0, 0.5, 0], ["O", "2g", 0, 0, 0.2458], ["O", "2h", 0.5, 0.5, 0.2503]], "relaxed_in": "r²SCAN+U (U = 3 eV on Cu)", "starting_structure": "a calculated one from the Materials Project"}, "values": {"filled_shells": {"Cu 3d": {"electrons_per_atom": 9.3, "centre_eV": -4.2, "lower_mark_eV": -6.3, "upper_mark_eV": -2.0}, "Zn 3d": {"electrons_per_atom": 9.9, "centre_eV": -6.34, "lower_mark_eV": -7.2, "upper_mark_eV": -4.2}, "O 2p": {"electrons_per_atom": 5.5, "centre_eV": -4.11, "lower_mark_eV": -6.5, "upper_mark_eV": -2.5}}, "states_at_the_fermi_level_per_eV_per_atom": 0.041, "mean_states_per_eV_per_atom_in_ranges_from_the_fermi_level": {"−1.5 to 0 eV": 0.067, "−0.3 to 0 eV": 0.038, "0 to 0.3 eV": 0.047, "0 to 1.5 eV": 0.042}, "shares_at_the_fermi_level_percent": {"Cu 3d": 60, "O 2p": 34, "the rest": 6}, "states_at_the_fermi_level_per_eV_per_atom_of_its_element": {"Cu 3d": 0.39, "Zn 3d": 0.002, "O 2p": 0.028}}, "ground_state": {"method": "r²SCAN+U", "program": "our DFT code", "energy_above_hull_meV_per_atom": 35, "magnetic_order": "antiferromagnetic", "kind_of_order_is_decided_in_this_method": false}, "notes_on_the_results": {"notes": ["Within 1.5 eV of the Fermi level the density of states, per eV and atom and averaged over about 0.1 eV, is highest (0.14) at +0.65 eV. It stays above half of that from +0.43 to +0.78 eV. Within 1.5 eV of the Fermi level it is lowest (0.000) at the upper end of that range.", "The remaining notes are on the crystal's structure and ground state.", "The magnetic order is undecided, since the lowest states are too close to rank with confidence.", "The Cu ions lie on a symmetry axis and, by a rough count from the net moment, may have their d level partly filled, and no run started from a Jahn–Teller distortion that alternates from ion to ion. So r²SCAN+U could have missed a gap that needs such a distortion, or an order of the orbitals or charges.", "The electrons with a U may settle in several states, and this is the lowest that a search found in this cell.", "The ground state's Fermi level lies about 0.8 eV below a gap of about 1.6 eV, with 2 holes between them for every 32 atoms.", "The crystal comes out as a metal with its U, which suits insulators: a U favours moments, and an order of charges or orbitals that would open a gap can be missed."]}, "run_times": {"this_property": ["Our DFT code, r²SCAN+U single point with density of states (32 atoms, 243 k-points, 1,024-point k-mesh for the density of states, spin-polarised): 1.8 min on 16 vCPUs (AMD EPYC)."]}}